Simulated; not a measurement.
{"formula": "BaMg5Bi4", "space_group": "P-3m1", "property": "point defect", "of": {"defect": "interstitial H"}, "method": {"name": "DD-RSH-CAM supercell at one k-point, with the atoms held where r²SCAN+rVV10 left them after a search in PBEsol, and corrected for its size", "program": "VASP 6.6.1, with our DFT code for the band gap and the permittivities, and pydefect 0.10.1 for the correction", "known_error": "Hydrogen's levels were 0.13 eV from measured ones on average in eight semiconductors."}, "notes": ["Charges from +1 to −1 were calculated, in a supercell of 60 atoms whose images lie 9.5 Å apart. There, at one mean-value k-point, away from Γ, VASP relaxed twelve defect structures with PBEsol, and then, with r²SCAN+rVV10, the best at each charge that the defect held. A relaxation stops, often at its first step in the second functional, once it is predicted to gain under 4 meV more in the first or 8 meV in the second, and that gain is counted. One that runs out of steps may have up to 50 meV left. The size correction (after Kumagai and Oba) uses a static permittivity of 23 to 24 by axis.", "Only its likeliest places were calculated, so a lower one may have been missed. Only the nearest neighbours are listed, so longer bonds may be left out.", "The remaining notes are on the crystal's structure and ground state.", "Without spin–orbit coupling, the gap in r²SCAN+rVV10 of a compound of Pb, Bi or Po can be far wider than the real one, as it is in PbTe and Bi₂Te₃.", "With spin–orbit coupling a gap in r²SCAN+rVV10 is usually too narrow, so it needn't be nearer the real one than the gap without."], "values": {"host_band_gap_eV": 0.56, "stable_charges": [1, -1], "transition_levels": [{"charges": "+1/-1", "above_valence_band_eV": 0.42, "below_conduction_band_eV": 0.13}]}, "structure": {"cell": {"a": 4.756, "c": 15.643}, "sites": [["Ba", "1a", 0, 0, 0], ["Mg", "1b", 0, 0, 0.5], ["Mg", "2d", "1/3", "2/3", 0.2048], ["Mg", "2d", "1/3", "2/3", 0.67], ["Bi", "2d", "1/3", "2/3", 0.3962], ["Bi", "2d", "1/3", "2/3", 0.8581]], "relaxed_in": "r²SCAN+rVV10", "starting_structure": "a calculated one, made by putting other elements into a structure from the Materials Project or the Crystallography Open Database and relaxing it with the learned potential PET-OMat"}, "ground_state": {"method": "r²SCAN+rVV10", "program": "our DFT code", "energy_above_hull_meV_per_atom": 7, "magnetic_order": "none"}, "notes_on_the_results": {"notes": ["VASP then ran DD-RSH-CAM on three of the defect's structures and on the perfect cell, with the atoms held. Those are the states that were stable in r²SCAN or might become so, and the hybrid hasn't tested any other charge. The valence-band top is the perfect cell's highest level, moved by r²SCAN's step from its k-point to the true top, and the gap of 0.6 eV is DD-RSH-CAM's by our DFT code. Spin–orbit coupling is left out, and may narrow that gap by up to about 1 eV. DD-RSH-CAM's share of exact exchange falls from 100% at short range to 8% at long range, which is the inverse of the crystal's electronic permittivity, and is half way between at 0.4 Å.", "As the Fermi level rises through the gap, the defect's charge goes from +1 to −1. (+1/−1) lies 0.42 eV above the valence-band top and 0.13 eV below the conduction-band bottom. It takes more than one electron at once (negative U), and there the charge 0 lies 0.13 eV higher by a hydrogen-like estimate.", "Counting from the valence-band top, the study from r²SCAN+rVV10's energies, in HSE06's gap of 0.6 eV, has (+1/−1) at 0.39 eV. That puts (+1/−1) 0.20 eV below HSE06's conduction-band bottom.", "At a charge of +1, it has 1 Bi at 1.91 Å and 2 Mg at 1.98 Å. At a charge of −1, it has 2 Mg at 1.87 to 1.91 Å, and 2 Mg atoms have moved 0.7 to 0.9 Å towards it."]}, "run_times": {"this_property": ["Our DFT code, r²SCAN DFPT permittivity and Born charges with their ground state (10 atoms, 144 k-points, 1,125-point k-mesh for the density and further k-points of its own for the field's response): 2.3 min on 16 vCPUs (AMD EPYC).", "Our DFT code, RPA@r²SCAN dielectric matrix at one q-point with its ground state (10 atoms, 4 k-points, 1,278 empty bands, 150 eV screening cutoff): 35 s on 16 vCPUs (Intel Xeon).", "Our DFT code, DD-RSH-CAM single point (10 atoms, 72 k-points): 86 s on 16 vCPUs (Intel Xeon).", "Our DFT code, DD-RSH-CAM's screened stand-in single point with band energies (10 atoms, 72 k-points, bands at 1 k-point): 81 s on 16 vCPUs (AMD EPYC).", "Our DFT code, r²SCAN single point, 2 runs (10 atoms): 6 s (36 k-points) and 8 s (144 k-points) on 4 vCPUs (AMD EPYC).", "Our DFT code, r²SCAN single point with band energies (10 atoms, 98 k-points, bands at 76 k-points): 11 s on 16 vCPUs (AMD EPYC).", "Our DFT code, r²SCAN single point with band energies, 3 runs (10 atoms, 98 k-points): from 8 s (bands at 5 k-points) to 12 s (bands at 26 k-points) on 4 vCPUs (AMD EPYC), summing to 31 s.", "Our DFT code, HSE06 single point with band energies (10 atoms, 72 k-points, bands at 1 k-point): 69 s on 16 vCPUs (AMD EPYC).", "Our DFT code, r²SCAN single point with band energies (10 atoms, 72 k-points, bands at 4 k-points): 5 s on 4 vCPUs (AMD EPYC).", "Our DFT code, r²SCAN DFPT Γ-point phonons, permittivity and Born charges with their ground state (10 atoms, 144 k-points, 1,125-point k-mesh for the density and further k-points of its own for the field's response): 2.6 min on 16 vCPUs (AMD EPYC).", "pydefect, finite-size charge corrections, 14 runs: 2 to 4 s each on 4 vCPUs, summing to 32 s.", "Its runs, timed or not, include those on the perfect crystal, and the semilocal search for the defect's structures."]}}